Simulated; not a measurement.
{"formula": "BiSbO4", "space_group": "C2/c", "property": "spin–orbit splittings at the band edges", "method": {"name": "r²SCAN with spin–orbit coupling", "program": "dft", "known_error": "In our tests on 11 semiconductors with no atom heavier than tellurium, r²SCAN's split-off energies were typically 5% under the measured ones (in Carrier and Wei, arXiv:cond-mat/0403409), while its gaps are usually too narrow, and its spin splittings have had only one test against measurement (Sakano et al., arXiv:1205.3005)."}, "notes": ["The bands, and so the gap, were made self-consistent with spin–orbit coupling, with no atom moved.", "The crystal has an inversion, which with time reversal keeps every level twofold, so no band's spins are split.", "Coordinates of k are in the reciprocal axes of the conventional cell.", "The remaining notes are on the crystal's structure and ground state.", "A crystal with this formula and space group has been made, but this one began from another, predicted structure, and needn't have the same arrangement of atoms.", "With spin–orbit coupling a gap in r²SCAN is usually too narrow, so it needn't be nearer the real one than the gap without."], "structure": {"cell": {"a": 7.124, "b": 11.054, "c": 5.034, "beta": 125.39}, "sites": [["Bi", "4e", 0, 0.1526, 0.25], ["Sb", "4e", 0, 0.5849, 0.25], ["O", "8f", 0.152, 0.2899, 0.6612], ["O", "8f", 0.2064, 0.462, 0.2172]], "relaxed_in": "r²SCAN", "starting_structure": "a calculated one from the Alexandria database"}, "values": {"r²SCAN_gap_without_the_coupling_eV": 2.94, "r²SCAN_gap_with_the_coupling_eV": 2.74, "valence_top_at": "near k = (0.47, 0.01, 0.14)", "conduction_bottom_at": "near k = (0.37, 0, 0.15)", "valence_spin_splitting_meV": 0, "valence_spin_splitting_coefficient_α_eV_Å": 0, "conduction_spin_splitting_meV": 0, "conduction_spin_splitting_coefficient_α_eV_Å": 0}, "ground_state": {"method": "r²SCAN", "program": "dft", "energy_above_hull_meV_per_atom": 61, "magnetic_order": "none"}, "notes_on_the_results": {"notes": ["Without the coupling, neither edge is a threefold level that lies clear of the other bands, so no split-off energy is given.", "The remaining notes are on the crystal's structure and ground state.", "The crystal lies 61 meV per atom above another structure of this formula, a measured one (COD 1558107) in space group C2/c too but with its atoms arranged differently.", "Without spin–orbit coupling, a wide gap in r²SCAN of an oxide of Bi is typically within about 10% of the measured edge of absorption."]}, "run_times": {"this_property": ["r²SCAN+SOC single point with band energies (12 atoms, 60 k-points, with a search for the band edges over many further k-points): 16 s on 16 vCPUs (AMD EPYC)."]}}